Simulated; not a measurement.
{"formula": "RhPt4Zn5", "space_group": "P4/mmm", "property": "Bader charges", "method": {"name": "r²SCAN, with Bader's analysis of the density", "program": "our DFT code", "known_error": "In our tests on over 100 crystals, our DFT code's and VASP's mean charges of an element differed by 0.01 e in the median, and by about 0.3 e at most, in perchlorates, where our DFT code's match a calculation with all the electrons."}, "notes": ["Sites are numbered by element in the order of the structure's list, and are given only where an element's atoms differ by 0.05 e or more.", "A Bader charge is not an oxidation state: in a salt it's usually smaller, and in an alloy it also counts how the atoms share the space.", "Our own script averages the atoms' charges, and gives any maximum of the density on a bond between two like atoms of a non-metal or metalloid to those atoms.", "Electrons between the atoms, as in an electride, count as an atom's unless the density has a maximum there.", "The values leave out spin–orbit coupling."], "structure": {"cell": {"a": 3.067, "c": 14.812}, "sites": [["Rh", "1a", 0, 0, 0], ["Pt", "2g", 0, 0, 0.1985], ["Pt", "2g", 0, 0, 0.3997], ["Zn", "1d", 0.5, 0.5, 0.5], ["Zn", "2h", 0.5, 0.5, 0.095], ["Zn", "2h", 0.5, 0.5, 0.2982]], "relaxed_in": "r²SCAN", "starting_structure": "a calculated one from the Alexandria database"}, "values": {"mean_charges_e": {"Rh": -0.48, "Pt": -0.68, "Zn": 0.64}, "charges_of_unlike_sites_e": {"Zn1": 0.69, "Zn2": 0.57, "Zn3": 0.69}, "mean_basin_volumes_Å3": {"Rh": 16.2, "Pt": 18.3, "Zn": 10.0}}, "ground_state": {"method": "r²SCAN", "program": "our DFT code", "energy_above_hull_meV_per_atom": 33, "magnetic_order": "none"}, "run_times": {"this_property": ["Our DFT code, r²SCAN single point with Bader charges (10 atoms, 676 k-points): 29 s on 4 vCPUs (AMD EPYC)."]}}